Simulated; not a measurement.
{"formula": "ZrNiCuGa", "space_group": "F-43m", "property": "orbital make-up of the electronic states", "method": {"name": "r²SCAN, with Löwdin's projections of the states", "program": "our DFT code", "known_error": "In our tests on 61 crystals, our DFT code and VASP agreed within 0.05 eV on a centre and 1 point on a share nine times in ten, but another choice of orbitals often changes a share by 10 to 60% of itself, and typically moves a centre by 0.1 eV, or by 0.3 for an early metal's d and 0.7 for a metal's p."}, "notes": ["Our DFT code projects the states on free atoms' orbitals, made orthogonal by Löwdin's method, and our own script averages over energy, so counts and shares are approximate.", "A shell's centre is the mean energy of the middle 80% of its filled states, over all its element's atoms, and its marks are the means around their 10% and 90% points. Its count includes its share of the bonds, so a formally empty shell has one too.", "Energies are from the Fermi level, and states are counted down to −12 eV, or −17 for Zr 4d, Ga 4s and Ga 4p. A shell may have gaps between its marks, so its centre is a mean and needn't be a level. Weight in a distant band can pull a mark far out, and the centre too.", "Densities of states are of both spins, and are converged to about 5%, except beside narrow peaks and in dips. Those at the Fermi level are averaged over about 0.1 eV, so beside a steep edge they take in its tail.", "The rest of the states lies in shells that aren't named, such as most elements' outer s, or in no orbital, as between the atoms. Most metals' empty p shells aren't projected on, so their neighbours' counts and shares take in part of that weight."], "structure": {"cell": {"a": 6.116}, "sites": [["Zr", "4a", 0, 0, 0], ["Ni", "4c", 0.25, 0.25, 0.25], ["Cu", "4d", 0.75, 0.75, 0.75], ["Ga", "4b", 0.5, 0.5, 0.5]], "relaxed_in": "r²SCAN", "starting_structure": "a calculated one from the Open Quantum Materials Database"}, "values": {"filled_shells": {"Zr 4d": {"electrons_per_atom": 3.3, "centre_eV": -2.64, "lower_mark_eV": -5.7, "upper_mark_eV": -0.4}, "Ni 3d": {"electrons_per_atom": 8.8, "centre_eV": -1.9, "lower_mark_eV": -3.2, "upper_mark_eV": -0.8}, "Cu 3d": {"electrons_per_atom": 9.7, "centre_eV": -3.53, "lower_mark_eV": -4.3, "upper_mark_eV": -2.2}, "Ga 4s": {"electrons_per_atom": 1.2, "centre_eV": -7.3, "lower_mark_eV": -8.8, "upper_mark_eV": -3.1}, "Ga 4p": {"electrons_per_atom": 2.7, "centre_eV": -3.2, "lower_mark_eV": -5.6, "upper_mark_eV": -0.6}}, "states_at_the_fermi_level_per_eV_per_atom": 0.36, "mean_states_per_eV_per_atom_in_ranges_from_the_fermi_level": {"−1.5 to 0 eV": 0.69, "−0.3 to 0 eV": 0.59, "0 to 0.3 eV": 0.25, "0 to 1.5 eV": 0.28}, "shares_at_the_fermi_level_percent": {"Zr 4d": 40, "Ni 3d": 27, "Ga 4p": 15, "Cu 3d": 10, "Ga 4s": 1, "the rest": 7}, "states_at_the_fermi_level_per_eV_per_atom_of_its_element": {"Zr 4d": 0.57, "Ni 3d": 0.39, "Cu 3d": 0.14, "Ga 4s": 0.01, "Ga 4p": 0.22}}, "ground_state": {"method": "r²SCAN", "program": "our DFT code", "energy_above_hull_meV_per_atom": 64, "magnetic_order": "none"}, "notes_on_the_results": {"notes": ["Within 1.5 eV of the Fermi level the density of states, per eV and atom and averaged over about 0.1 eV, is highest (1.01) at −1.15 eV. It stays above half of that from −1.33 to −0.12 eV. Within 1.5 eV of the Fermi level it is lowest (0.18) at +0.35 eV."]}, "run_times": {"this_property": ["Our DFT code, r²SCAN single point with density of states (4 atoms, 10×10×10 k-mesh, 19×19×19 k-mesh for the density of states): 14 s on 4 vCPUs (AMD EPYC)."]}}